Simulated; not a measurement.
{"material": "amorphous SiO₂/largely crystalline HfO₂ with an oxide layer of 75% In and 25% V", "family": "dipole layers between amorphous silica and largely crystalline hafnia", "design": {"dopant": "In", "codopant": "V", "share": 25}, "added_cations_1e14_per_cm2": {"In": 5.44, "V": 1.81}, "method": "Learned potentials made this structure. NEP89 quenched the two films, and PET-MAD relaxed them, and then, with every mass set to 25 u, melted the middle of the stack at 5000 K, held it at 3200 K for 4.5 ps, cooled it to 1400 K in 9 ps and then to 100 K, and relaxed it. r²SCAN at 500 eV (PAW, Γ point, dipole correction) then relaxed it for up to 12 steps, towards 0.12 eV/Å. Atoms tagged 0 stayed where the potentials put them, and those tagged 2 moved as one body. The undoped stacks' and crystalline oxides' values were calculated beforehand in the DFT code, with the same PAW files. A threshold shift is the vacuum step of a blank, which is the same stack with a layer of HfO₂, less this stack's.", "check_against_measurements": "This method missed its check: for six elements, differences between mean shifts were 0.32 V off, where 0.25 was allowed and predicting no change gives 0.44. That supports a large change's direction, and not its size. The other quantities are unchecked. No measured shift was compared for In. No measured shift was compared for V.", "limits": "There is no silicon channel, gate metal or fixed charge, and the layer was put at the interface by hand. The potentials have no explicit long-range electrostatics. PET-MAD's energies favour large dipoles more than r²SCAN's do, so it probably exaggerates differences between layers. The slab's free faces can set its gap. The melt's height is fixed by an assumed volume for each oxide, which the added thickness mostly repeats.", "note": "This is one small glass. Its step scatters from glass to glass by 0.6 to 1.2 V, depending on the layer, so only the mean of many is a prediction. A state's shares are as the DFT code divides it among the atoms, and another division would give other shares.", "zero_of_the_shifts": "The blank only adds HfO₂ to HfO₂, which should shift nothing, yet its vacuum step lies 0.26 ± 0.05 V from that of the stack with no layer, for an unknown cause. So the zero of these shifts is unsure by about that much, and those from the blank were mostly more negative than the measured ones. This layer's mean shift is negative from the blank and positive from the stack with no layer, so the calculation doesn't show which way it moves a threshold.", "threshold_shift_of_all_cells_V": {"mean": -0.093, "standard_error": 0.066, "cells": 123, "mean_from_the_stack_with_no_layer": 0.174}, "r2SCAN": {"vacuum_step_hafnia_less_silica_eV": -1.308, "slab_gap_eV": 3.099, "highest_filled_state_shares": {"O": 0.96, "Si": 0.0, "Hf": 0.04, "In": 0.0, "V": 0.0}, "lowest_empty_state_shares": {"O": 0.41, "Si": 0.01, "Hf": 0.03, "In": 0.26, "V": 0.28}, "threshold_shift_V": -0.553, "largest_force_left_eV_per_angstrom": 0.406, "dopants": {"In": {"effective_coordination_number": 4.73, "oxygen_bond_angstrom": 2.129, "share_of_its_oxygens_on_Si": 0.33, "share_of_its_oxygens_on_Hf": 0.54}, "V": {"effective_coordination_number": 3.78, "oxygen_bond_angstrom": 1.703, "share_of_its_oxygens_on_Si": 0.0, "share_of_its_oxygens_on_Hf": 0.62}}, "Si_O_Si_bridges": 46, "oxygens_on_one_Si": 5, "O_O_bonds": 0}, "structure_from_the_learned_potentials": {"cell_angstrom": [10.5, 10.5, 29.0], "elements": "O O O O Si O Si O O O O O Si O O Si Si Si O Si Si O O O Si O Si O O Si O O O Si O O O O O Si Si O O Si O O O O O Si Si O O O O O O Si Si O Si O O O Si Si O O Si O O Si O Hf Hf O O O O O O O O O O O O Hf O O Hf Hf O O O Hf Hf O O Hf O Hf Hf O Hf Hf Hf Hf O O Hf O Hf O O O O O O O O O O Hf O O O O Hf Hf Hf Hf O O O O Hf O Hf O O Hf O O O In In O O In In V O In O O O O O V O In O O O O", "tags": "0100111100100001010001101111000100100000111011001000101111110001101011012121122222111221122212221112111211211122221211112111212221121222222121111111111111111111111111", "positions_angstrom": [[7.958, 3.794, 7.492], [6.123, 8.779, 9.963], [5.118, 6.359, 5.192], [9.864, 5.05, 5.942], [2.992, 9.541, 9.47], [0.892, 2.736, 9.678], [3.333, 3.773, 10.897], [5.756, 0.091, 11.669], [9.252, 0.925, 7.644], [0.346, 1.408, 5.511], [4.785, 4.376, 11.35], [6.62, 9.999, 7.506], [1.799, 3.466, 8.455], [5.679, 4.941, 7.281], [5.818, 0.955, 5.333], [10.143, 7.76, 12.022], [1.825, 1.175, 6.188], [5.171, 8.88, 11.407], [1.164, 7.209, 6.399], [4.845, 2.131, 5.884], [5.746, 4.946, 5.648], [6.471, 3.724, 9.53], [6.71, 2.426, 11.656], [1.703, 10.051, 6.194], [0.895, 1.238, 10.34], [2.831, 5.612, 13.738], [7.41, 6.664, 11.472], [7.23, 5.067, 11.733], [5.318, 7.782, 7.522], [0.31, 5.913, 6.973], [3.46, 8.271, 5.847], [3.259, 2.324, 11.59], [8.858, 8.914, 8.673], [5.643, 9.071, 8.455], [3.635, 8.658, 10.692], [2.117, 8.838, 8.272], [7.311, 4.863, 5.184], [4.976, 3.59, 5.132], [1.847, 2.175, 7.476], [2.095, 8.552, 6.674], [9.229, 7.451, 9.235], [4.09, 4.087, 15.978], [7.626, 0.663, 9.757], [9.296, 1.217, 6.014], [10.337, 7.656, 10.406], [3.192, 3.766, 9.246], [4.357, 10.012, 8.773], [9.771, 6.56, 7.999], [7.917, 6.766, 9.916], [6.4, 3.652, 7.965], [5.002, 7.804, 5.922], [8.697, 2.614, 5.438], [10.358, 9.265, 12.582], [8.28, 0.032, 5.465], [10.187, 0.28, 9.865], [8.425, 0.513, 12.221], [2.194, 4.851, 11.353], [8.905, 0.029, 8.937], [7.177, 0.906, 11.293], [0.776, 6.794, 12.641], [6.719, 10.214, 5.869], [3.318, 1.574, 5.61], [5.481, 2.404, 7.394], [0.539, 1.307, 11.95], [9.944, 0.33, 12.776], [8.514, 4.124, 5.996], [2.202, 0.323, 10.045], [6.064, 8.851, 5.244], [6.309, 3.906, 11.104], [5.988, 7.415, 11.912], [1.253, 4.799, 7.706], [1.538, 5.359, 12.75], [6.299, 2.382, 22.044], [8.963, 9.436, 19.779], [7.764, 2.379, 23.437], [10.307, 9.267, 18.256], [7.048, 9.756, 14.392], [1.046, 5.882, 22.048], [1.046, 9.386, 22.044], [1.049, 2.385, 22.054], [9.022, 9.395, 21.846], [3.81, 7.636, 23.803], [7.656, 0.474, 19.796], [7.261, 10.33, 17.061], [7.363, 5.894, 18.149], [6.616, 4.128, 23.866], [3.773, 9.396, 21.848], [3.147, 2.236, 16.386], [2.897, 1.802, 14.394], [3.808, 4.134, 23.814], [5.186, 7.63, 22.338], [7.769, 5.879, 23.436], [4.835, 5.843, 18.151], [1.371, 7.635, 23.856], [9.024, 2.383, 21.855], [5.18, 0.632, 22.336], [6.272, 4.202, 18.384], [4.927, 0.735, 20.215], [7.652, 4.205, 19.943], [10.43, 0.635, 22.339], [2.458, 0.501, 19.743], [6.036, 7.497, 18.263], [3.562, 9.287, 19.737], [6.622, 7.63, 23.862], [3.537, 5.818, 19.724], [6.127, 0.734, 18.49], [7.769, 9.384, 23.433], [3.504, 2.338, 19.759], [10.147, 0.69, 20.205], [2.183, 2.523, 18.201], [2.518, 5.882, 23.433], [6.296, 9.381, 22.048], [2.517, 2.383, 23.442], [9.056, 4.134, 23.81], [2.325, 4.178, 19.962], [1.365, 0.632, 23.865], [10.095, 2.463, 18.205], [4.918, 7.535, 20.136], [10.169, 5.904, 18.245], [10.143, 4.152, 20.167], [9.056, 0.632, 23.811], [10.121, 7.607, 20.24], [4.903, 4.053, 20.071], [8.738, 5.934, 19.681], [6.613, 0.632, 23.862], [5.662, 5.589, 14.251], [3.807, 0.635, 23.81], [1.368, 4.136, 23.868], [10.434, 7.635, 22.334], [8.761, 2.393, 19.718], [0.946, 7.544, 18.651], [10.432, 4.132, 22.342], [7.66, 7.925, 19.472], [9.023, 5.885, 21.85], [9.061, 7.636, 23.804], [3.776, 5.88, 21.85], [2.518, 9.387, 23.432], [3.774, 2.387, 21.856], [5.181, 4.128, 22.341], [7.247, 2.418, 18.324], [6.297, 5.878, 22.051], [0.859, 4.105, 18.487], [2.333, 7.501, 20.106], [3.182, 7.525, 15.433], [5.058, 9.408, 18.363], [0.927, 2.496, 14.153], [2.558, 5.549, 15.855], [6.695, 4.028, 16.32], [4.723, 0.157, 15.75], [0.845, 0.666, 18.334], [3.113, 9.394, 16.175], [6.286, 9.68, 15.78], [8.624, 7.265, 12.372], [4.406, 7.137, 13.715], [4.661, 2.192, 17.974], [10.151, 0.923, 14.254], [5.566, 2.68, 14.119], [1.942, 0.56, 16.545], [1.517, 3.664, 16.097], [5.598, 4.103, 15.054], [0.529, 4.295, 13.378], [4.39, 1.3, 13.002], [2.455, 8.784, 18.029], [5.989, 8.008, 16.268], [4.475, 9.044, 12.984], [2.134, 5.859, 17.953]]}, "structure_after_r2SCAN": {"cell_angstrom": [10.5, 10.5, 29.0], "elements": "O O O O Si O Si O O O O O Si O O Si Si Si O Si Si O O O Si O Si O O Si O O O Si O O O O O Si Si O O Si O O O O O Si Si O O O O O O Si Si O Si O O O Si Si O O Si O O Si O Hf Hf O O O O O O O O O O O O Hf O O Hf Hf O O O Hf Hf O O Hf O Hf Hf O Hf Hf Hf Hf O O Hf O Hf O O O O O O O O O O Hf O O O O Hf Hf Hf Hf O O O O Hf O Hf O O Hf O O O In In O O In In V O In O O O O O V O In O O O O", "tags": "0100111100100001010001101111000100100000111011001000101111110001101011012121122222111221122212221112111211211122221211112111212221121222222121111111111111111111111111", "positions_angstrom": [[7.958, 3.794, 7.492], [6.124, 8.698, 9.947], [5.118, 6.359, 5.192], [9.864, 5.05, 5.942], [3.004, 9.509, 9.48], [0.934, 2.717, 9.701], [3.352, 3.833, 10.845], [5.746, -0.067, 11.684], [9.252, 0.925, 7.644], [0.346, 1.408, 5.511], [4.831, 4.361, 11.328], [6.62, 9.999, 7.506], [1.799, 3.466, 8.455], [5.679, 4.941, 7.281], [5.818, 0.955, 5.333], [10.179, 7.685, 12.038], [1.825, 1.175, 6.188], [5.188, 8.681, 11.392], [1.164, 7.209, 6.399], [4.845, 2.131, 5.884], [5.746, 4.946, 5.648], [6.476, 3.622, 9.524], [6.593, 2.299, 11.65], [1.703, 10.051, 6.194], [0.915, 1.213, 10.363], [2.877, 5.454, 13.744], [7.509, 6.49, 11.41], [7.371, 4.888, 11.666], [5.318, 7.782, 7.522], [0.31, 5.913, 6.973], [3.46, 8.271, 5.847], [3.201, 2.389, 11.54], [8.858, 8.914, 8.673], [5.643, 9.071, 8.455], [3.64, 8.594, 10.679], [2.117, 8.838, 8.272], [7.311, 4.863, 5.184], [4.976, 3.59, 5.132], [1.847, 2.175, 7.476], [2.095, 8.552, 6.674], [9.26, 7.453, 9.232], [4.326, 3.638, 15.9], [7.638, 0.606, 9.789], [9.296, 1.217, 6.014], [10.358, 7.639, 10.415], [3.207, 3.804, 9.205], [4.357, 10.012, 8.773], [9.771, 6.56, 7.999], [7.974, 6.693, 9.869], [6.4, 3.652, 7.965], [5.002, 7.804, 5.922], [8.697, 2.614, 5.438], [10.348, 9.194, 12.593], [8.28, 0.032, 5.465], [10.211, 0.276, 9.85], [8.386, 0.428, 12.282], [2.252, 4.932, 11.315], [8.921, 0.023, 8.938], [7.153, 0.788, 11.32], [0.809, 6.733, 12.682], [6.719, 10.214, 5.869], [3.318, 1.574, 5.61], [5.481, 2.404, 7.394], [0.512, 1.243, 11.966], [9.924, 0.247, 12.818], [8.514, 4.124, 5.996], [2.224, 0.283, 10.096], [6.064, 8.851, 5.244], [6.333, 3.811, 11.088], [6.046, 7.158, 11.781], [1.253, 4.799, 7.706], [1.575, 5.3, 12.75], [6.44, 1.712, 21.904], [9.027, 8.837, 19.53], [7.904, 1.71, 23.297], [10.506, 8.636, 18.095], [8.087, 9.051, 14.744], [1.186, 5.212, 21.908], [1.187, 8.717, 21.904], [1.189, 1.715, 21.914], [9.162, 8.725, 21.707], [3.95, 6.966, 23.663], [7.757, -0.082, 19.832], [7.863, 9.218, 17.664], [7.553, 5.207, 18.084], [6.757, 3.458, 23.726], [3.914, 8.726, 21.708], [3.309, 1.814, 16.259], [2.962, 1.504, 14.253], [3.949, 3.464, 23.674], [5.326, 6.96, 22.198], [7.909, 5.209, 23.296], [5.043, 5.193, 18.075], [1.512, 6.965, 23.716], [9.165, 1.713, 21.715], [5.32, -0.038, 22.196], [6.453, 3.499, 18.299], [5.089, 0.086, 20.029], [7.82, 3.487, 19.821], [10.571, -0.035, 22.199], [2.621, -0.128, 19.597], [6.285, 6.805, 18.258], [3.669, 8.615, 19.631], [6.762, 6.96, 23.722], [3.699, 5.177, 19.61], [6.304, 0.07, 18.36], [7.909, 8.714, 23.293], [3.667, 1.706, 19.612], [10.293, -0.007, 20.036], [2.34, 1.904, 18.038], [2.659, 5.212, 23.293], [6.436, 8.712, 21.908], [2.657, 1.714, 23.302], [9.196, 3.464, 23.67], [2.489, 3.533, 19.808], [1.505, -0.038, 23.726], [10.312, 1.779, 18.061], [5.063, 6.891, 20.031], [10.348, 5.258, 18.119], [10.308, 3.482, 20.025], [9.196, -0.038, 23.672], [10.277, 6.975, 20.087], [5.066, 3.395, 19.966], [8.927, 5.259, 19.58], [6.754, -0.038, 23.722], [5.832, 5.032, 14.064], [3.947, -0.035, 23.67], [1.508, 3.466, 23.728], [10.574, 6.965, 22.194], [8.944, 1.695, 19.579], [1.094, 6.925, 18.53], [10.573, 3.462, 22.202], [7.818, 7.167, 19.545], [9.164, 5.215, 21.71], [9.201, 6.966, 23.664], [3.916, 5.21, 21.71], [2.658, 8.717, 23.292], [3.914, 1.717, 21.716], [5.321, 3.459, 22.202], [7.45, 1.708, 18.122], [6.438, 5.208, 21.911], [1.008, 3.475, 18.342], [2.484, 6.866, 20.007], [3.903, 6.997, 15.554], [5.16, 8.681, 18.22], [1.032, 2.359, 14.057], [2.888, 5.171, 15.846], [6.946, 3.51, 16.209], [5.752, -0.479, 16.143], [1.101, -0.031, 18.114], [3.868, 8.849, 16.346], [7.163, 8.89, 16.03], [8.674, 7.123, 12.345], [4.682, 6.714, 13.604], [4.856, 1.643, 17.846], [10.156, 0.868, 14.274], [5.684, 2.12, 14.16], [2.574, -0.06, 16.445], [1.718, 3.255, 16.014], [5.829, 3.605, 14.983], [0.599, 4.167, 13.302], [4.389, 1.268, 12.78], [2.592, 8.182, 17.905], [6.587, 7.278, 16.256], [4.608, 8.666, 12.982], [2.339, 5.273, 17.866]]}, "run_times": ["melt and quench of 2 cells with the learned potential PET-MAD, 64 runs (166 atoms): 2,128 to 5,548 s each on 4 vCPUs (AMD EPYC, Intel Xeon).", "r²SCAN relaxation, 127 runs (166 atoms): 118 to 1,987 s each on 16 vCPUs (AMD EPYC, Intel Xeon).", "HSE06 single point, 4 runs (166 atoms): 522 to 996 s each on 16 vCPUs (AMD EPYC, Intel Xeon)."]}